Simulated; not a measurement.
{"material": "amorphous Bi₆₂Si₂₅Ti₁₃ oxide", "family": "optical oxide films and glasses", "design": {"base": "Bi", "second": "Si", "second_percent": 25, "third": "Ti", "third_percent": 13, "fourth": null, "fourth_percent": 0}, "nominal_atomic_percent": {"Bi": 23.05, "O": 62.83, "Si": 9.29, "Ti": 4.83}, "method": "The learned potential PET-MAD-S 1.6 cooled 6 melts of about 100 atoms (starting temperature 3500 to 4400 K) at 78 to 96 K/ps, with its pressure corrected to DFT's, to 45% of their starting temperature, and then to 300 K in a few ps. r²SCAN+rVV10 then relaxed each glass's atoms and volume at 0 K. Springs kept the hot anions from pairing. So fast a quench leaves more disorder than a real glass has, and the composition may really crystallise or unmix. VASP then calculated the cells in r²SCAN+rVV10 at one k-point, without spin. A cell counts as relaxed if no force is over 0.15 eV/Å. A learned potential proposes how the ions follow a strain or a field, and directions in which it slides are pinned. That can leave one cell's modulus a fifth too high. The moduli are Voigt's averages, an upper bound. Neighbours are counted within 1.32 times the cation's usual distance to its three nearest anions, and their means are over the cations. The mean bond length averages each kind of bond's median. The formation energy is from the elements' crystals and molecules, whose runs had their own cutoff and k-meshes, with no correction. The electrons' responses are plain r²SCAN's. ε∞ and the Born charges are from our DFT code, by perturbation theory on a 3×3×3 mesh, and the ions' part of κ from its r²SCAN+rVV10 forces at one k-point. For the charges and the ions' part, our DFT code first relaxed each cell's atoms and volume again, in r²SCAN+rVV10. ε∞, the other values and any relaxed structure shown are of the cells as VASP had relaxed them. The spectrum is VASP's, of independent electrons on a 2×2×2 mesh, with the empty bands raised by HSE06's shift. Tauc's line is fitted where α is 30,000 to 200,000 per cm, and no gap is given where it ends well below the cells' lowest transitions. The index is at 633 nm, from our DFT code's ε∞, with that spectrum's dispersion.", "check_against_measurements": {"summary": "Against measurements on dense films and bulk glasses of oxides and oxynitrides, this method's mean error, and its root-mean-square error in a change, were: density 1% low and 5% (45 cases); Young's modulus 18% low and 21% (29 cases); index 1% high and 3% (34 cases); dielectric constant κ 3% low and 37% (76 cases); Tauc gap 13% low and 23% (31 cases, and 1 with no value). Over amorphous materials of all sorts, they were 1% high and 2% for 50 bond lengths, and 1% high and 13% for 53 coordination numbers. No formation energy or thermal conductivity was compared. Those cases had ε∞, the Born charges and the forces from VASP, so the index and κ with our DFT code's haven't been compared with measurements.", "properties": {"density": {"bar": "met", "least_change_taken_as_resolved": "12%"}, "Young's modulus": {"bar": "missed, with an error in a change of 21% (23% among films), against a bar of 11% and 64% for predicting no change", "least_change_taken_as_resolved": "26%"}, "refractive index": {"bar": "missed, with an error in a change of 4.1% among films, against a bar of 3.5% and 19% for predicting no change", "least_change_taken_as_resolved": "7%"}, "dielectric constant κ": {"bar": "missed, with an error in a change of 37% (45% among films), against a bar of 15% and 90% for predicting no change", "least_change_taken_as_resolved": "57%"}, "Tauc gap": {"bar": "missed, with an error in a change of 23%, against a bar of 9% and 39% for predicting no change", "least_change_taken_as_resolved": "26%"}, "mean bond length": {"bar": "missed, with an error in a change of 2.7% among films, against a bar of 2% and 22% for predicting no change", "least_change_taken_as_resolved": "4%"}, "mean coordination number": {"bar": "missed, with an error in a change of 13% (15% among films), against a bar of 10% and 69% for predicting no change", "least_change_taken_as_resolved": "17%"}}}, "density_g_per_cm3": {"mean": 6.814, "standard_error": 0.08, "cells": 6}, "youngs_modulus_gpa": {"mean": 59.361, "standard_error": 3.311, "cells": 5}, "refractive_index": {"mean": 2.191, "standard_error": 0.026, "cells": 4}, "static_dielectric_constant": {"mean": 24.655, "standard_error": 2.729, "cells": 4}, "tauc_gap_ev": {"mean": 3.738, "standard_error": 0.031, "cells": 4}, "mean_coordination": {"mean": 5.041, "standard_error": 0.063, "cells": 6}, "mean_bond_length_angstrom": {"mean": 2.117, "standard_error": 0.01, "cells": 6}, "formation_energy_ev_per_atom": {"mean": -2.072, "standard_error": 0.007, "cells": 6}, "reuss_lower_bound_on_youngs_modulus_gpa": 51.975, "neighbours": {"Bi": {"O": {"number": 5.377, "median_distance_angstrom": 2.303}}, "O": {"Bi": {"number": 1.979, "median_distance_angstrom": 2.303}, "Si": {"number": 0.592, "median_distance_angstrom": 1.634}, "Ti": {"number": 0.413, "median_distance_angstrom": 1.919}}, "Si": {"O": {"number": 4.036, "median_distance_angstrom": 1.634}}, "Ti": {"O": {"number": 5.345, "median_distance_angstrom": 1.919}}}, "spectrum": {"note": "Near and below the gap it includes the defect states that so fast a quench leaves.", "photon_energy_ev": [2.7, 3.2, 3.7, 4.2, 4.7, 5.2, 5.7, 6.2, 6.7], "epsilon_2": [0.0, 0.0, 0.015, 0.566, 2.122, 3.535, 4.662, 5.4, 5.81]}, "notes_on_the_results": {"remarks": ["Cell 4 gave no elastic constants. They came out unstable, which this method's noise can cause.", "HSE06's highest filled and lowest empty levels at Γ, which may be a defect's, lie 3.74, 3.74, 3.47, 3.75 eV apart in the cells. It puts the six levels on each side of the gap 0.86 eV further apart, on average, than r²SCAN does.", "Tauc's line is fitted to the cells' mean r²SCAN spectrum of independent electrons, raised by that much, where α is 30,000 to 200,000 cm⁻¹. α first reaches 10,000 cm⁻¹ at 3.90 eV and 100,000 cm⁻¹ at 4.45 eV.", "The cells' own indices are 2.252, 2.206, 2.129, 2.174, and those cells' mean density is 6.840 g/cm³."]}, "run_times": ["r²SCAN response to a field in our DFT code, 8 runs (97 to 102 atoms): 30 to 38 s each on one H100.", "r²SCAN+rVV10 relaxation in our DFT code, 4 runs (97 to 102 atoms): 67 to 291 s each on 8 vCPUs (AMD EPYC, Intel Xeon).", "r²SCAN+rVV10 force constants in our DFT code, along moves proposed by the learned potential PET-MAD-S 1.6, 4 runs (97 to 102 atoms): 168 to 414 s each on 8 vCPUs (AMD EPYC, Intel Xeon)."]}